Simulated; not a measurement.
{"formula": "RbLiThTe3", "space_group": "Cmcm", "property": "band gap", "method": {"name": "HSE06, without phonons or spin–orbit coupling, but for the values that name the coupling", "program": "dft", "known_error": "In our tests on 150 semiconductors to which it gave 1 to 4 eV, HSE06 missed the measured gap by 0.3 eV on average, and was up to about 1 eV too narrow in ionic ones."}, "notes": ["HSE06's band edges were sought on its k-mesh, at points where the ground state's bands lie at or near their edges, and where its own levels pointed to a narrower gap. So a place that symmetry doesn't fix is usually taken from those bands, and is only rough.", "The change that spin–orbit coupling makes to the gap is from HSE06 made self-consistent with it.", "In our tests on 16 gaps under 4 eV, HSE06 with the coupling was 0.2 eV narrower than measured on average, and it can be 1 eV narrower in an ionic crystal.", "Coordinates of k are in the reciprocal axes of the conventional cell."], "values": {"band_gap_eV": 2.24, "gap_type": "indirect", "valence_top_at": "zone-boundary point k = (0, 0, 0.5)", "conduction_bottom_at": "zone-boundary point k = (0, 1, 0)", "least_direct_gap_eV": 2.34, "least_direct_gap_at": "near k = (0, 1, 0.14)", "band_gap_with_spin_orbit_eV": 2.0, "least_direct_gap_with_spin_orbit_eV": 2.14}, "structure": {"cell": {"a": 4.582, "b": 15.536, "c": 11.92}, "sites": [["Rb", "4c", 0, 0.2553, 0.25], ["Li", "4c", 0, 0.5376, 0.25], ["Th", "4a", 0, 0, 0], ["Te", "4c", 0, 0.938, 0.25], ["Te", "8f", 0, 0.3681, 0.5541]], "relaxed_in": "r²SCAN+rVV10", "starting_structure": "a calculated one from the Open Quantum Materials Database"}, "ground_state": {"method": "r²SCAN+rVV10", "program": "dft", "energy_above_hull_meV_per_atom": 0, "band_gap_eV": 2.0, "band_gap_with_spin_orbit_eV": 1.8, "magnetic_order": "none"}, "run_times": {"this_property": ["HSE06 single point with band energies, 2 runs (12 atoms): 30 s (12 k-points, bands at 2 k-points) and 49 s (24 k-points, bands at 6 k-points) on 16 vCPUs (Intel Xeon).", "HSE06+SOC single point with band energies (12 atoms, 12 k-points, bands at 2 k-points): 88 s on 32 vCPUs (AMD EPYC).", "Together these used 68 vCPU-minutes."]}}